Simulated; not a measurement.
{"material": "RhIn on AlGaN₂(10-10)", "family": "contacts to nitride semiconductors", "design": {"semiconductor": "AlGaN2", "face": "(10-10)", "contact": "RhIn"}, "name": "RhIn on AlGaN₂(10-10)", "semiconductor": "AlGaN2", "semiconductor_face": "(10-10)", "contact": "RhIn", "contact_structure": "relaxed from COD 1539275", "contact_space_group": "Pm-3m", "spin": "none, so any magnetic order is left out", "terminating_element": null, "segregated_element": null, "method": "Periodic cells of alternating semiconductor and contact, each with two interfaces and its own orientation of the contact, which takes the strain. The learned potential PET-MAD chose each cell's endings and arrangement. Our DFT code then relaxed all but the semiconductor's middle in r²SCAN (PAW, 480 eV). A barrier joins r²SCAN's Fermi level to the bulk's HSE06 band edges through the electrostatic potential in that middle, with spin–orbit coupling in the valence edge. It is the named face's, and the interface energy is the mean of that face's and the opposite one's. The interface energy is against the bulk semiconductor and the strained contact, whose strain energy is the learned potential's, at the chemical potentials given, which are in the middle of any range that is left free, and against the pure element for any added atoms. That with no reservoir has each cell at the potentials that favour it least, of those that the two crystals allow with the difference between the two mixed elements held as given. A relaxation has settled once its forces are under 0.12 eV/Å and the next step promises under 0.03 eV, or once they are under 0.35 eV/Å and two steps have gained under 0.03 eV.", "check_against_measurements": {"summary": "This method failed its comparison with measurements on such contacts. Against published electron barriers of 13 contacts on GaN and AlN, it was 1.16 eV off (root mean square), though studies of n-type and p-type layers differ by more than that among themselves. Within one study, the difference between two contacts was 1.00 eV off, which is worse than the 0.42 eV of predicting none. AlGaN₂, BN, most compounds and interface energies are unchecked. That comparison came before the search was made to favour stoichiometric faces, and a rerun of most of its cases was still worse than predicting none. The calculated gaps of GaN and AlN are 3.15 and 5.61 eV, against a measured 3.43 (Liu et al., MRS Proceedings) and 6.02 (Physical Review B 82, 075208, 2010). So these values are this method's, and aren't known to be a real contact's.", "properties": {}}, "notes": ["with one cell, the barrier is that of the arrangement found, and another search could give a different one", "this face is nonpolar, but the ordered crystal's two sides differ, so the barrier is one side's, and is rough, as the potential's slope in the semiconductor's middle is followed in a straight line to the face", "every interface is clean and at 0 K; the search lets the outer 3 to 4 Å of each crystal mix, which for a reactive metal can take up most or all of the contact, as that may be only 11 Å thick", "the search is short and can miss the lowest arrangement, and the barriers have no image lowering or band bending", "the k-mesh is shifted to leave out the zone's centre, so states at a band's very edge aren't sampled; a negative barrier means that the Fermi level lies in the band, and its size is rough", "VASP supplied the band edges' small steps from the k-mesh to the true extrema, and the spin–orbit shift", "the two mixed elements' chemical potentials differ as the energies of formation of AlN and GaN do, or as nearly as the contact allows", "in choosing the cells, any more or less N than a stoichiometric face has was priced at whichever end of the semiconductor's range of chemical potentials favours it least", "AlGaN₂ is an ordered crystal, which stands for the alloy with equal parts"], "electron_barrier_eV": 2.43, "hole_barrier_eV": 1.76, "hse06_band_gap_eV": 4.18, "interface_energy_J_per_m2": 1.82, "interface_energy_with_no_reservoir_J_per_m2": 2.27, "values_are": "means over the cells", "cells_without_a_result": 0, "barrier_standard_error_eV": 0.27, "barrier_standard_error_is": "from the 0.27 eV by which such a contact's cells usually scatter", "chemical_potentials_against_the_elements_eV": {"Al": -2.6, "Ga": -0.65, "N": -0.65, "Rh": -0.52, "In": -0.52}, "cells": [{"contact_face": "(100)", "contact_strains_percent": [6.1, -1.8], "area_angstrom2": 64.1, "formula": "Al36Ga36In30N72Rh23", "electron_barrier_eV": 2.43, "hole_barrier_eV": 1.76, "interface_energy_J_per_m2": 1.82, "rough_electron_barrier_at_the_opposite_face_eV": 1.42, "k_mesh": [4, 4, 1], "largest_force_eV_per_angstrom": 0.026, "relaxation_settled": true, "thickest_mixed_layer_angstrom": 0.0, "contact_atoms": 53, "contact_atoms_over_3.6_angstrom_from_the_semiconductors": 40, "structure_from_the_learned_potential": {"lattice_angstrom": [[6.291, 0.0, 0.0], [0.0, 10.195, 0.0], [1.574, 4.058, 39.96]], "species": ["In", "In", "In", "In", "In", "In", "Rh", "Rh", "Rh", "Rh", "Rh", "Rh", "In", "In", "In", "In", "In", "In", "N", "N", "N", "N", "Al", "Al", "Al", "Al", "Ga", "Ga", "Ga", "Ga", "N", "N", "N", "N", "N", "N", "N", "N", "Al", "Al", "Al", "Al", "N", "N", "N", "N", "Ga", "Ga", "Ga", "Ga", "Al", "N", "Al", "N", "Al", "N", "Al", "N", "Ga", "N", "Ga", "N", "Ga", "N", "Ga", "N", "Al", "N", "Al", "N", "Al", "N", "Al", "N", "Ga", "N", "Ga", "N", "Ga", "N", "Ga", "N", "Al", "N", "Al", "N", "Al", "N", "Al", "N", "Ga", "N", "Ga", "N", "Ga", "N", "Ga", "N", "Al", "N", "Al", "N", "Al", "N", "Al", "N", "Ga", "N", "Ga", "N", "Ga", "N", "Ga", "N", "Al", "N", "Al", "N", "Al", "N", "Al", "N", "Ga", "N", "Ga", "N", "Ga", "N", "Ga", "N", "Al", "Al", "Al", "Al", "N", "N", "N", "N", "N", "N", "Ga", "N", "Ga", "N", "Ga", "Ga", "Al", "N", "Al", "N", "N", "Al", "Al", "N", "N", "N", "N", "N", "Ga", "Ga", "Ga", "Ga", "In", "In", "In", "In", "Rh", "In", "In", "Rh", "Rh", "Rh", "Rh", "In", "In", "In", "In", "In", "In", "Rh", "Rh", "Rh", "Rh", "Rh", "Rh", "In", "In", "In", "In", "In", "In", "Rh", "Rh", "Rh", "Rh", "Rh", "Rh"], "cartesian_positions_angstrom": [[0.001, 5.542, -16.891], [3.146, 5.542, -16.891], [3.147, 9.086, -16.794], [0.002, 9.086, -16.794], [6.293, 2.073, -16.747], [3.146, 2.073, -16.747], [1.573, 7.313, -15.413], [4.719, 7.314, -15.412], [4.719, 3.805, -15.342], [1.574, 3.805, -15.343], [4.719, 0.504, -14.83], [1.574, 0.504, -14.825], [3.146, 5.625, -13.851], [6.291, 5.625, -13.851], [0.001, 8.738, -13.68], [3.147, 8.738, -13.68], [3.146, 2.389, -13.534], [0.0, 2.389, -13.534], [-0.0, 8.362, -11.422], [3.145, 8.362, -11.422], [6.29, 3.136, -11.388], [3.144, 3.136, -11.388], [3.147, 5.018, -11.268], [0.002, 5.018, -11.268], [6.29, 10.15, -11.083], [3.145, 10.15, -11.083], [1.572, 7.616, -10.559], [4.718, 7.616, -10.559], [1.572, 2.568, -10.454], [4.718, 2.568, -10.454], [1.574, 5.661, -10.416], [4.719, 5.661, -10.416], [4.718, 0.607, -10.393], [1.572, 0.607, -10.392], [4.718, 8.293, -8.7], [1.572, 8.293, -8.7], [1.572, 3.209, -8.636], [4.718, 3.209, -8.636], [1.574, 5.105, -8.584], [4.719, 5.105, -8.584], [4.718, 10.176, -8.548], [1.573, 10.176, -8.547], [-0.0, 0.577, -7.705], [3.145, 0.577, -7.705], [3.146, 5.68, -7.71], [0.0, 5.68, -7.71], [6.291, 7.638, -7.745], [3.145, 7.639, -7.745], [3.145, 2.552, -7.713], [6.29, 2.552, -7.713], [3.146, 0.002, -5.875], [3.145, 8.306, -5.929], [3.146, 5.108, -5.884], [3.145, 3.212, -5.91], [0.0, 0.002, -5.875], [-0.0, 8.306, -5.929], [0.001, 5.108, -5.884], [-0.0, 3.212, -5.91], [1.573, 7.647, -4.994], [1.573, 5.681, -4.994], [1.573, 2.55, -4.994], [1.573, 0.584, -4.994], [4.718, 7.647, -4.994], [4.718, 5.681, -4.994], [4.718, 2.55, -4.994], [4.718, 0.584, -4.994], [4.718, 0.012, -3.178], [4.718, 8.314, -3.178], [4.718, 5.109, -3.178], [4.718, 3.217, -3.178], [1.573, 0.012, -3.178], [1.573, 8.314, -3.178], [1.573, 5.109, -3.178], [1.573, 3.217, -3.178], [3.145, 7.647, -2.27], [3.145, 5.681, -2.27], [3.145, 2.55, -2.27], [3.145, 0.584, -2.27], [0.0, 7.647, -2.27], [0.0, 5.681, -2.27], [0.0, 2.55, -2.27], [0.0, 0.584, -2.27], [0.0, 0.012, -0.454], [0.0, 8.314, -0.454], [0.0, 5.109, -0.454], [0.0, 3.217, -0.454], [3.145, 0.012, -0.454], [3.145, 8.314, -0.454], [3.145, 5.109, -0.454], [3.145, 3.217, -0.454], [4.718, 7.647, 0.454], [4.718, 5.681, 0.454], [4.718, 2.55, 0.454], [4.718, 0.584, 0.454], [1.573, 7.647, 0.454], [1.573, 5.681, 0.454], [1.573, 2.55, 0.454], [1.573, 0.584, 0.454], [1.573, 0.012, 2.27], [1.573, 8.314, 2.27], [1.573, 5.109, 2.27], [1.573, 3.217, 2.27], [4.718, 0.012, 2.27], [4.718, 8.314, 2.27], [4.718, 5.109, 2.27], [4.718, 3.217, 2.27], [0.0, 7.647, 3.178], [0.0, 5.681, 3.178], [0.0, 2.55, 3.178], [0.0, 0.584, 3.178], [3.145, 7.647, 3.178], [3.145, 5.681, 3.178], [3.145, 2.55, 3.178], [3.145, 0.584, 3.178], [3.145, 0.012, 4.994], [3.145, 8.314, 4.994], [3.145, 5.109, 4.994], [3.145, 3.217, 4.994], [0.0, 0.012, 4.994], [0.0, 8.314, 4.994], [0.0, 5.109, 4.994], [0.0, 3.217, 4.994], [1.578, 7.65, 5.903], [1.572, 5.687, 5.903], [1.574, 2.552, 5.894], [1.573, 0.588, 5.895], [4.714, 7.65, 5.903], [4.718, 5.687, 5.903], [4.718, 2.552, 5.894], [4.717, 0.588, 5.895], [1.575, 10.209, 7.704], [4.717, 10.209, 7.704], [1.577, 5.118, 7.718], [4.716, 5.118, 7.718], [1.577, 3.223, 7.712], [4.714, 3.223, 7.712], [1.585, 8.313, 7.732], [4.706, 8.313, 7.732], [6.291, 0.602, 8.589], [3.145, 0.584, 8.608], [0.0, 7.637, 8.602], [6.291, 5.679, 8.627], [0.0, 2.561, 8.598], [3.145, 5.691, 8.632], [3.146, 2.552, 8.609], [3.146, 7.648, 8.675], [0.001, 10.22, 10.393], [0.001, 8.344, 10.391], [3.146, 10.199, 10.418], [6.291, 3.226, 10.432], [3.146, 3.233, 10.438], [3.146, 5.134, 10.454], [0.001, 5.12, 10.457], [3.146, 8.311, 10.558], [4.718, 0.587, 11.255], [1.573, 0.587, 11.255], [4.716, 5.73, 11.298], [1.576, 5.731, 11.298], [4.718, 2.53, 11.31], [1.573, 2.53, 11.31], [4.805, 7.691, 11.41], [1.487, 7.692, 11.412], [4.698, 10.031, 13.374], [1.596, 10.03, 13.373], [4.71, 5.815, 13.513], [1.583, 5.817, 13.513], [6.292, 7.961, 13.804], [1.573, 2.86, 13.902], [4.73, 2.86, 13.902], [3.149, 1.033, 15.323], [0.004, 1.029, 15.348], [3.149, 4.626, 15.385], [6.295, 4.622, 15.415], [4.725, 9.554, 16.778], [1.572, 9.554, 16.778], [4.723, 6.319, 16.815], [1.574, 6.319, 16.815], [4.726, 2.806, 16.901], [1.571, 2.806, 16.901], [3.149, 1.092, 18.428], [3.149, 7.943, 18.365], [3.149, 4.551, 18.428], [6.294, 1.089, 18.445], [6.294, 7.941, 18.379], [6.294, 4.558, 18.442], [4.72, 2.833, 19.986], [4.719, 9.613, 19.996], [4.719, 6.237, 19.981], [1.575, 2.833, 19.986], [1.576, 9.613, 19.995], [1.577, 6.237, 19.981], [3.148, 1.174, 21.543], [3.148, 7.865, 21.548], [3.149, 4.549, 21.556], [6.293, 1.174, 21.547], [6.294, 7.864, 21.552], [6.294, 4.551, 21.56]]}, "structure_relaxed_in_r2scan": {"lattice_angstrom": [[6.291, 0.0, 0.0], [0.0, 10.195, 0.0], [1.574, 4.09, 39.911]], "species": ["In", "In", "In", "In", "In", "In", "Rh", "Rh", "Rh", "Rh", "Rh", "Rh", "In", "In", "In", "In", "In", "In", "N", "N", "N", "N", "Al", "Al", "Al", "Al", "Ga", "Ga", "Ga", "Ga", "N", "N", "N", "N", "N", "N", "N", "N", "Al", "Al", "Al", "Al", "N", "N", "N", "N", "Ga", "Ga", "Ga", "Ga", "Al", "N", "Al", "N", "Al", "N", "Al", "N", "Ga", "N", "Ga", "N", "Ga", "N", "Ga", "N", "Al", "N", "Al", "N", "Al", "N", "Al", "N", "Ga", "N", "Ga", "N", "Ga", "N", "Ga", "N", "Al", "N", "Al", "N", "Al", "N", "Al", "N", "Ga", "N", "Ga", "N", "Ga", "N", "Ga", "N", "Al", "N", "Al", "N", "Al", "N", "Al", "N", "Ga", "N", "Ga", "N", "Ga", "N", "Ga", "N", "Al", "N", "Al", "N", "Al", "N", "Al", "N", "Ga", "N", "Ga", "N", "Ga", "N", "Ga", "N", "Al", "Al", "Al", "Al", "N", "N", "N", "N", "N", "N", "Ga", "N", "Ga", "N", "Ga", "Ga", "Al", "N", "Al", "N", "N", "Al", "Al", "N", "N", "N", "N", "N", "Ga", "Ga", "Ga", "Ga", "In", "In", "In", "In", "Rh", "In", "In", "Rh", "Rh", "Rh", "Rh", "In", "In", "In", "In", "In", "In", "Rh", "Rh", "Rh", "Rh", "Rh", "Rh", "In", "In", "In", "In", "In", "In", "Rh", "Rh", "Rh", "Rh", "Rh", "Rh"], "cartesian_positions_angstrom": [[-0.001, 5.506, -16.881], [3.147, 5.506, -16.881], [3.146, 9.053, -16.774], [-0.0, 9.053, -16.774], [6.29, 2.032, -16.722], [3.147, 2.032, -16.722], [1.573, 7.286, -15.432], [4.718, 7.285, -15.427], [4.718, 3.768, -15.36], [1.573, 3.768, -15.361], [4.718, 0.505, -14.723], [1.573, 0.504, -14.723], [3.146, 5.595, -13.856], [6.292, 5.595, -13.856], [0.0, 8.687, -13.68], [3.146, 8.687, -13.68], [3.145, 2.419, -13.527], [0.0, 2.419, -13.527], [0.0, 8.385, -11.416], [3.145, 8.385, -11.416], [6.291, 3.156, -11.379], [3.145, 3.156, -11.379], [3.145, 5.055, -11.291], [0.0, 5.055, -11.291], [6.291, 10.198, -11.168], [3.145, 10.198, -11.168], [1.573, 7.639, -10.561], [4.718, 7.639, -10.562], [1.573, 2.578, -10.458], [4.718, 2.578, -10.459], [1.573, 5.681, -10.403], [4.718, 5.681, -10.404], [4.718, 0.616, -10.397], [1.573, 0.616, -10.397], [4.718, 8.302, -8.687], [1.573, 8.302, -8.687], [1.573, 3.219, -8.627], [4.718, 3.219, -8.627], [1.573, 5.117, -8.595], [4.718, 5.117, -8.596], [4.718, 10.188, -8.578], [1.573, 10.188, -8.578], [-0.0, 0.584, -7.706], [3.146, 0.584, -7.706], [3.146, 5.686, -7.7], [0.0, 5.686, -7.7], [6.291, 7.644, -7.752], [3.146, 7.644, -7.752], [3.146, 2.556, -7.72], [6.291, 2.556, -7.72], [3.145, 0.004, -5.888], [3.145, 8.307, -5.923], [3.145, 5.109, -5.892], [3.145, 3.212, -5.905], [-0.0, 0.004, -5.888], [-0.0, 8.307, -5.923], [-0.0, 5.109, -5.892], [-0.0, 3.212, -5.904], [1.573, 7.647, -4.994], [1.573, 5.681, -4.994], [1.573, 2.55, -4.994], [1.573, 0.584, -4.994], [4.718, 7.647, -4.994], [4.718, 5.681, -4.994], [4.718, 2.55, -4.994], [4.718, 0.584, -4.994], [4.718, 0.012, -3.178], [4.718, 8.314, -3.178], [4.718, 5.109, -3.178], [4.718, 3.217, -3.178], [1.573, 0.012, -3.178], [1.573, 8.314, -3.178], [1.573, 5.109, -3.178], [1.573, 3.217, -3.178], [3.145, 7.647, -2.27], [3.145, 5.681, -2.27], [3.145, 2.55, -2.27], [3.145, 0.584, -2.27], [0.0, 7.647, -2.27], [0.0, 5.681, -2.27], [0.0, 2.55, -2.27], [0.0, 0.584, -2.27], [0.0, 0.012, -0.454], [0.0, 8.314, -0.454], [0.0, 5.109, -0.454], [0.0, 3.217, -0.454], [3.145, 0.012, -0.454], [3.145, 8.314, -0.454], [3.145, 5.109, -0.454], [3.145, 3.217, -0.454], [4.718, 7.647, 0.454], [4.718, 5.681, 0.454], [4.718, 2.55, 0.454], [4.718, 0.584, 0.454], [1.573, 7.647, 0.454], [1.573, 5.681, 0.454], [1.573, 2.55, 0.454], [1.573, 0.584, 0.454], [1.573, 0.012, 2.27], [1.573, 8.314, 2.27], [1.573, 5.109, 2.27], [1.573, 3.217, 2.27], [4.718, 0.012, 2.27], [4.718, 8.314, 2.27], [4.718, 5.109, 2.27], [4.718, 3.217, 2.27], [0.0, 7.647, 3.178], [0.0, 5.681, 3.178], [0.0, 2.55, 3.178], [0.0, 0.584, 3.178], [3.145, 7.647, 3.178], [3.145, 5.681, 3.178], [3.145, 2.55, 3.178], [3.145, 0.584, 3.178], [3.145, 0.012, 4.994], [3.145, 8.314, 4.994], [3.145, 5.109, 4.994], [3.145, 3.217, 4.994], [0.0, 0.012, 4.994], [0.0, 8.314, 4.994], [0.0, 5.109, 4.994], [0.0, 3.217, 4.994], [1.578, 7.648, 5.909], [1.573, 5.688, 5.898], [1.573, 2.551, 5.901], [1.573, 0.589, 5.89], [4.713, 7.648, 5.909], [4.718, 5.688, 5.898], [4.718, 2.551, 5.901], [4.718, 0.589, 5.89], [1.574, 10.21, 7.708], [4.717, 10.21, 7.708], [1.576, 5.116, 7.722], [4.715, 5.116, 7.722], [1.577, 3.222, 7.707], [4.714, 3.222, 7.707], [1.587, 8.314, 7.727], [4.704, 8.314, 7.727], [6.291, 0.606, 8.585], [3.146, 0.588, 8.601], [0.0, 7.637, 8.6], [6.291, 5.684, 8.621], [0.0, 2.562, 8.609], [3.146, 5.696, 8.626], [3.146, 2.553, 8.619], [3.146, 7.649, 8.682], [0.0, 10.229, 10.399], [0.0, 8.352, 10.375], [3.146, 10.212, 10.423], [6.291, 3.228, 10.422], [3.146, 3.235, 10.425], [3.146, 5.128, 10.457], [0.0, 5.116, 10.461], [3.145, 8.321, 10.552], [4.718, 0.594, 11.255], [1.574, 0.594, 11.255], [4.715, 5.736, 11.296], [1.576, 5.736, 11.296], [4.717, 2.546, 11.332], [1.574, 2.546, 11.332], [4.804, 7.694, 11.402], [1.487, 7.694, 11.402], [4.702, 10.041, 13.383], [1.589, 10.041, 13.383], [4.711, 5.82, 13.518], [1.581, 5.821, 13.518], [6.291, 7.958, 13.707], [1.57, 2.858, 13.897], [4.723, 2.858, 13.897], [3.146, 1.043, 15.341], [0.001, 1.058, 15.378], [3.146, 4.618, 15.398], [6.292, 4.609, 15.426], [4.721, 9.566, 16.782], [1.572, 9.566, 16.782], [4.719, 6.304, 16.814], [1.574, 6.304, 16.814], [4.722, 2.814, 16.892], [1.571, 2.814, 16.891], [3.147, 1.119, 18.423], [3.146, 7.93, 18.349], [3.147, 4.536, 18.438], [6.292, 1.104, 18.444], [6.292, 7.93, 18.354], [6.292, 4.552, 18.459], [4.72, 2.829, 19.975], [4.717, 9.617, 19.97], [4.716, 6.233, 19.962], [1.573, 2.829, 19.975], [1.576, 9.617, 19.97], [1.577, 6.233, 19.962], [3.147, 1.164, 21.494], [3.147, 7.866, 21.492], [3.147, 4.553, 21.548], [6.292, 1.167, 21.502], [6.292, 7.864, 21.494], [6.292, 4.554, 21.552]]}}], "notes_on_the_results": {"notes": ["the search could add or remove atoms at the chemical potentials given, as if from a reservoir, and the interface energy includes what that gained; had the two crystals been their only source, with pure elements left over or the alloy's proportions shifted, the same cells would give 2.27 J/m², or less if those elements reacted in turn"]}, "run_times": ["structure search with the learned potential PET-MAD (197 atoms): 834 s on 16 vCPUs (AMD EPYC).", "r²SCAN relaxation in our DFT code (197 atoms): 480 s on 16 vCPUs (Intel Xeon).", "r²SCAN single point in our DFT code (197 atoms): 2,195 s on 16 vCPUs (Intel Xeon)."]}